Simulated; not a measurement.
{"series": "On surfaces of Al₂O₃ that end in a halide, a metal atom takes 3 OCH₃ in exchange for the surface's halide", "what_changes": "the face or the site", "about": "These values are gathered from the members' own records, and the series may have further members that aren't given here. A pair of members is compared in the methods that have both. The methods disagree on it if two put it in opposite orders, each by more than any stated margin, and it's otherwise too close to tell if one is within that margin. Signs are counted likewise. A percentage is null where the mean size is within the margin. Agreement between methods doesn't show that they're right.", "quantities": [{"quantity": "the energy to take up the last ligand from its acid, in eV", "methods_and_checks": ["A model of a step in thermal atomic layer etching. Materials and reagents are varied systematically, so this pair needn't be a known or workable etch. Each value is the energy of its equation's right side less the left, so a large positive one is a very unfavourable step. What isn't in square brackets is a gas. Each gas is the one written molecule, though some would condense or form dimers, as those of Al and Ga do strongly. Plane-wave PAW DFT, with no zero-point terms. Learned potentials proposed the structures, r²SCAN+rVV10 converged them, and any other method is a single point on those. RPBE has no dispersion term, so can put a state that dispersion binds, as it does a large adsorbed molecule, far too high. This sort missed our check against the temperatures at which chlorosilanes and TiCl₄ begin to etch fluoride powders, which tests only an order. Over 17 cases, the energy of an atom's whole removal from one flat face in r²SCAN+rVV10 put 28 of 38 like pairs (74%) in the measured order, where the mark was 75% and chance gives 50%. Those cases rest on seven slabs, and no other ligand or sort of surface was tested. With two or more ligands on the atom, one search alone can miss a far lower form. "], "members": [{"member": "amorphous Al₂O₃ with 7.2 F per nm²", "note": "[Al with 2 OCH₃] + CH₃OH → [Al with 3 OCH₃] + HF. With 2 OCH₃, the Al atom has moved 2.9 Å from its site. With 3 OCH₃, the Al atom has moved 2.9 Å from its site. By a learned potential, the surface with 3 OCH₃ on its Al atom and 3 F fewer is metastable by about 0.6 eV. The whole face can rebuild to a lower form. Its own record lists a doubt.", "r²SCAN+rVV10": 0.56, "HSE06-D3(BJ)": 0.46, "rev-vdW-DF2": 0.51, "RPBE": 0.74, "ωB97M-V": 0.51}, {"member": "fluorinated α-Al₂O₃(0001), with 10.2 F per nm²", "note": "[Al with 2 OCH₃] + CH₃OH → [Al with 3 OCH₃] + HF. It starts from a rebuilt surface, 0.97 eV below the prepared one in r²SCAN+rVV10, in which the Al atom has moved 5.5 Å and has 3 F and 3 O as neighbours. Its own record lists a doubt.", "r²SCAN+rVV10": 0.11, "HSE06-D3(BJ)": 0.03, "rev-vdW-DF2": 0.07, "RPBE": 0.36, "ωB97M-V": 0.04}, {"member": "fluorinated α-Al₂O₃(0001), with 15.3 F per nm²", "note": "[Al with 2 OCH₃] + CH₃OH → [Al with 3 OCH₃] + HF. Its own record lists a doubt.", "r²SCAN+rVV10": 0.49, "HSE06-D3(BJ)": 0.4, "rev-vdW-DF2": 0.47, "RPBE": 0.98, "ωB97M-V": 0.39}], "agreement": {"margin": 0.03, "all methods but RPBE": {"on_each_member's_sign": {"agree": 2, "disagree": 0, "too_close_to_tell": 1}, "on_each_pair's_order": {"agree": 3, "disagree": 0}}, "all methods": {"on_each_member's_sign": {"agree": 2, "disagree": 0, "too_close_to_tell": 1}, "on_each_pair's_order": {"agree": 2, "disagree": 1}}, "HSE06-D3(BJ) against r²SCAN+rVV10": {"on_each_member's_sign": {"agree": 2, "disagree": 0, "too_close_to_tell": 1}, "on_each_pair's_order": {"agree": 3, "disagree": 0}, "mean_difference": -0.09, "mean_absolute_difference_as_percent_of_the_mean_size": 23.3, "mean_absolute_difference_in_changes_between_members_as_percent_of_their_mean_size": 4.4}, "rev-vdW-DF2 against r²SCAN+rVV10": {"on_each_member's_sign": {"agree": 3, "disagree": 0}, "on_each_pair's_order": {"agree": 3, "disagree": 0}, "mean_difference": -0.0367, "mean_absolute_difference_as_percent_of_the_mean_size": 9.5, "mean_absolute_difference_in_changes_between_members_as_percent_of_their_mean_size": 6.7}, "ωB97M-V against r²SCAN+rVV10": {"on_each_member's_sign": {"agree": 3, "disagree": 0}, "on_each_pair's_order": {"agree": 3, "disagree": 0}, "mean_difference": -0.0733, "mean_absolute_difference_as_percent_of_the_mean_size": 19.0, "mean_absolute_difference_in_changes_between_members_as_percent_of_their_mean_size": 11.1}, "RPBE against r²SCAN+rVV10": {"on_each_member's_sign": {"agree": 3, "disagree": 0}, "on_each_pair's_order": {"agree": 2, "disagree": 1}, "mean_difference": 0.307, "mean_absolute_difference_as_percent_of_the_mean_size": 79.3, "mean_absolute_difference_in_changes_between_members_as_percent_of_their_mean_size": 68.9}}}, {"quantity": "the energy for the atom to leave with its ligands, in eV", "methods_and_checks": ["A model of a step in thermal atomic layer etching. Materials and reagents are varied systematically, so this pair needn't be a known or workable etch. Each value is the energy of its equation's right side less the left, so a large positive one is a very unfavourable step. What isn't in square brackets is a gas. Each gas is the one written molecule, though some would condense or form dimers, as those of Al and Ga do strongly. Plane-wave PAW DFT, with no zero-point terms. Learned potentials proposed the structures, r²SCAN+rVV10 converged them, and any other method is a single point on those. RPBE has no dispersion term, so can put a state that dispersion binds, as it does a large adsorbed molecule, far too high. This sort missed our check against the temperatures at which chlorosilanes and TiCl₄ begin to etch fluoride powders, which tests only an order. Over 17 cases, the energy of an atom's whole removal from one flat face in r²SCAN+rVV10 put 28 of 38 like pairs (74%) in the measured order, where the mark was 75% and chance gives 50%. Those cases rest on seven slabs, and no other ligand or sort of surface was tested. With two or more ligands on the atom, one search alone can miss a far lower form. "], "members": [{"member": "amorphous Al₂O₃ with 7.2 F per nm²", "note": "[Al with 3 OCH₃] → [vacancy] + Al(OCH₃)₃. With 3 OCH₃, the Al atom has moved 2.9 Å from its site. By a learned potential, the surface with 3 OCH₃ on its Al atom and 3 F fewer is metastable by about 0.6 eV. The whole face can rebuild to a lower form. Its own record lists a doubt.", "r²SCAN+rVV10": 3.84, "HSE06-D3(BJ)": 3.79, "rev-vdW-DF2": 3.44, "RPBE": 2.04, "ωB97M-V": 3.86}, {"member": "fluorinated α-Al₂O₃(0001), with 10.2 F per nm²", "note": "[Al with 3 OCH₃] → [vacancy] + Al(OCH₃)₃. It starts from a rebuilt surface, 0.97 eV below the prepared one in r²SCAN+rVV10, in which the Al atom has moved 5.5 Å and has 3 F and 3 O as neighbours. Its own record lists a doubt.", "r²SCAN+rVV10": 6.34, "HSE06-D3(BJ)": 6.33, "rev-vdW-DF2": 5.79, "RPBE": 4.07, "ωB97M-V": 6.32}, {"member": "fluorinated α-Al₂O₃(0001), with 15.3 F per nm²", "note": "[Al with 3 OCH₃] → [vacancy] + Al(OCH₃)₃. Its own record lists a doubt.", "r²SCAN+rVV10": 5.46, "HSE06-D3(BJ)": 5.37, "rev-vdW-DF2": 4.62, "RPBE": 1.93, "ωB97M-V": 5.49}], "agreement": {"margin": 0.03, "all methods but RPBE": {"on_each_member's_sign": {"agree": 3, "disagree": 0}, "on_each_pair's_order": {"agree": 3, "disagree": 0}}, "all methods": {"on_each_member's_sign": {"agree": 3, "disagree": 0}, "on_each_pair's_order": {"agree": 2, "disagree": 1}}, "HSE06-D3(BJ) against r²SCAN+rVV10": {"on_each_member's_sign": {"agree": 3, "disagree": 0}, "on_each_pair's_order": {"agree": 3, "disagree": 0}, "mean_difference": -0.05, "mean_absolute_difference_as_percent_of_the_mean_size": 1.0, "mean_absolute_difference_in_changes_between_members_as_percent_of_their_mean_size": 3.2}, "rev-vdW-DF2 against r²SCAN+rVV10": {"on_each_member's_sign": {"agree": 3, "disagree": 0}, "on_each_pair's_order": {"agree": 3, "disagree": 0}, "mean_difference": -0.597, "mean_absolute_difference_as_percent_of_the_mean_size": 11.4, "mean_absolute_difference_in_changes_between_members_as_percent_of_their_mean_size": 17.6}, "ωB97M-V against r²SCAN+rVV10": {"on_each_member's_sign": {"agree": 3, "disagree": 0}, "on_each_pair's_order": {"agree": 3, "disagree": 0}, "mean_difference": 0.01, "mean_absolute_difference_as_percent_of_the_mean_size": 0.4, "mean_absolute_difference_in_changes_between_members_as_percent_of_their_mean_size": 2.0}, "RPBE against r²SCAN+rVV10": {"on_each_member's_sign": {"agree": 3, "disagree": 0}, "on_each_pair's_order": {"agree": 2, "disagree": 1}, "mean_difference": -2.53, "mean_absolute_difference_as_percent_of_the_mean_size": 48.6, "mean_absolute_difference_in_changes_between_members_as_percent_of_their_mean_size": 69.2}}}, {"quantity": "the energy of the whole removal from this site, in eV", "methods_and_checks": ["A model of a step in thermal atomic layer etching. Materials and reagents are varied systematically, so this pair needn't be a known or workable etch. Each value is the energy of its equation's right side less the left, so a large positive one is a very unfavourable step. What isn't in square brackets is a gas. Each gas is the one written molecule, though some would condense or form dimers, as those of Al and Ga do strongly. Plane-wave PAW DFT, with no zero-point terms. Learned potentials proposed the structures, r²SCAN+rVV10 converged them, and any other method is a single point on those. RPBE has no dispersion term, so can put a state that dispersion binds, as it does a large adsorbed molecule, far too high. This sort missed our check against the temperatures at which chlorosilanes and TiCl₄ begin to etch fluoride powders, which tests only an order. Over 17 cases, the energy of an atom's whole removal from one flat face in r²SCAN+rVV10 put 28 of 38 like pairs (74%) in the measured order, where the mark was 75% and chance gives 50%. Those cases rest on seven slabs, and no other ligand or sort of surface was tested. With two or more ligands on the atom, one search alone can miss a far lower form. "], "members": [{"member": "amorphous Al₂O₃ with 7.2 F per nm²", "note": "[surface] + 3 CH₃OH → [vacancy] + Al(OCH₃)₃ + 3 HF. The whole face can rebuild to a lower form. Its own record lists a doubt.", "r²SCAN+rVV10": 4.88, "HSE06-D3(BJ)": 4.68, "rev-vdW-DF2": 4.25, "RPBE": 3.42, "ωB97M-V": 4.66}, {"member": "fluorinated α-Al₂O₃(0001), with 10.2 F per nm²", "note": "[surface] + 3 CH₃OH → [vacancy] + Al(OCH₃)₃ + 3 HF. It starts from a rebuilt surface, 0.97 eV below the prepared one in r²SCAN+rVV10, in which the Al atom has moved 5.5 Å and has 3 F and 3 O as neighbours. Its own record lists a doubt.", "r²SCAN+rVV10": 6.01, "HSE06-D3(BJ)": 5.76, "rev-vdW-DF2": 5.37, "RPBE": 4.53, "ωB97M-V": 5.8}, {"member": "fluorinated α-Al₂O₃(0001), with 15.3 F per nm²", "note": "[surface] + 3 CH₃OH → [vacancy] + Al(OCH₃)₃ + 3 HF. Its own record lists a doubt.", "r²SCAN+rVV10": 6.41, "HSE06-D3(BJ)": 6.07, "rev-vdW-DF2": 5.49, "RPBE": 4.11, "ωB97M-V": 6.17}], "agreement": {"margin": 0.03, "all methods but RPBE": {"on_each_member's_sign": {"agree": 3, "disagree": 0}, "on_each_pair's_order": {"agree": 3, "disagree": 0}}, "all methods": {"on_each_member's_sign": {"agree": 3, "disagree": 0}, "on_each_pair's_order": {"agree": 2, "disagree": 1}}, "HSE06-D3(BJ) against r²SCAN+rVV10": {"on_each_member's_sign": {"agree": 3, "disagree": 0}, "on_each_pair's_order": {"agree": 3, "disagree": 0}, "mean_difference": -0.263, "mean_absolute_difference_as_percent_of_the_mean_size": 4.6, "mean_absolute_difference_in_changes_between_members_as_percent_of_their_mean_size": 9.2}, "rev-vdW-DF2 against r²SCAN+rVV10": {"on_each_member's_sign": {"agree": 3, "disagree": 0}, "on_each_pair's_order": {"agree": 3, "disagree": 0}, "mean_difference": -0.73, "mean_absolute_difference_as_percent_of_the_mean_size": 12.7, "mean_absolute_difference_in_changes_between_members_as_percent_of_their_mean_size": 19.0}, "ωB97M-V against r²SCAN+rVV10": {"on_each_member's_sign": {"agree": 3, "disagree": 0}, "on_each_pair's_order": {"agree": 3, "disagree": 0}, "mean_difference": -0.223, "mean_absolute_difference_as_percent_of_the_mean_size": 3.9, "mean_absolute_difference_in_changes_between_members_as_percent_of_their_mean_size": 2.0}, "RPBE against r²SCAN+rVV10": {"on_each_member's_sign": {"agree": 3, "disagree": 0}, "on_each_pair's_order": {"agree": 2, "disagree": 1}, "mean_difference": -1.75, "mean_absolute_difference_as_percent_of_the_mean_size": 30.3, "mean_absolute_difference_in_changes_between_members_as_percent_of_their_mean_size": 54.9}}}, {"quantity": "the energy to take up the last ligand from another reagent, in eV", "methods_and_checks": ["A model of a step in thermal atomic layer etching. Materials and reagents are varied systematically, so this pair needn't be a known or workable etch. Each value is the energy of its equation's right side less the left, so a large positive one is a very unfavourable step. What isn't in square brackets is a gas. Each gas is the one written molecule, though some would condense or form dimers, as those of Al and Ga do strongly. Plane-wave PAW DFT, with no zero-point terms. Learned potentials proposed the structures, r²SCAN+rVV10 converged them, and any other method is a single point on those. RPBE has no dispersion term, so can put a state that dispersion binds, as it does a large adsorbed molecule, far too high. This sort missed our check against the temperatures at which chlorosilanes and TiCl₄ begin to etch fluoride powders, which tests only an order. Over 17 cases, the energy of an atom's whole removal from one flat face in r²SCAN+rVV10 put 28 of 38 like pairs (74%) in the measured order, where the mark was 75% and chance gives 50%. Those cases rest on seven slabs, and no other ligand or sort of surface was tested. With two or more ligands on the atom, one search alone can miss a far lower form. "], "members": [{"member": "amorphous Al₂O₃ with 7.2 F per nm²", "note": "[Al with 2 OCH₃] + Si(CH₃)₃(OCH₃) → [Al with 3 OCH₃] + SiF(CH₃)₃. With 2 OCH₃, the Al atom has moved 2.9 Å from its site. With 3 OCH₃, the Al atom has moved 2.9 Å from its site. By a learned potential, the surface with 3 OCH₃ on its Al atom and 3 F fewer is metastable by about 0.6 eV. The whole face can rebuild to a lower form. Its own record lists a doubt.", "r²SCAN+rVV10": 0.01, "HSE06-D3(BJ)": -0.05, "rev-vdW-DF2": 0.01, "RPBE": 0.12, "ωB97M-V": -0.01}, {"member": "fluorinated α-Al₂O₃(0001), with 10.2 F per nm²", "note": "[Al with 2 OCH₃] + Si(CH₃)₃(OCH₃) → [Al with 3 OCH₃] + SiF(CH₃)₃. It starts from a rebuilt surface, 0.97 eV below the prepared one in r²SCAN+rVV10, in which the Al atom has moved 5.5 Å and has 3 F and 3 O as neighbours. Its own record lists a doubt.", "r²SCAN+rVV10": -0.44, "HSE06-D3(BJ)": -0.48, "rev-vdW-DF2": -0.43, "RPBE": -0.25, "ωB97M-V": -0.48}, {"member": "fluorinated α-Al₂O₃(0001), with 15.3 F per nm²", "note": "[Al with 2 OCH₃] + Si(CH₃)₃(OCH₃) → [Al with 3 OCH₃] + SiF(CH₃)₃. Its own record lists a doubt.", "r²SCAN+rVV10": -0.06, "HSE06-D3(BJ)": -0.1, "rev-vdW-DF2": -0.03, "RPBE": 0.36, "ωB97M-V": -0.13}], "agreement": {"margin": 0.03, "all methods but RPBE": {"on_each_member's_sign": {"agree": 1, "disagree": 0, "too_close_to_tell": 2}, "on_each_pair's_order": {"agree": 3, "disagree": 0}}, "all methods": {"on_each_member's_sign": {"agree": 1, "disagree": 2}, "on_each_pair's_order": {"agree": 2, "disagree": 1}}, "HSE06-D3(BJ) against r²SCAN+rVV10": {"on_each_member's_sign": {"agree": 2, "disagree": 0, "too_close_to_tell": 1}, "on_each_pair's_order": {"agree": 3, "disagree": 0}, "mean_difference": -0.0467, "mean_absolute_difference_as_percent_of_the_mean_size": 27.5, "mean_absolute_difference_in_changes_between_members_as_percent_of_their_mean_size": 4.4}, "rev-vdW-DF2 against r²SCAN+rVV10": {"on_each_member's_sign": {"agree": 1, "disagree": 0, "too_close_to_tell": 2}, "on_each_pair's_order": {"agree": 3, "disagree": 0}, "mean_difference": 0.0133, "mean_absolute_difference_as_percent_of_the_mean_size": 7.8, "mean_absolute_difference_in_changes_between_members_as_percent_of_their_mean_size": 6.7}, "ωB97M-V against r²SCAN+rVV10": {"on_each_member's_sign": {"agree": 2, "disagree": 0, "too_close_to_tell": 1}, "on_each_pair's_order": {"agree": 3, "disagree": 0}, "mean_difference": -0.0433, "mean_absolute_difference_as_percent_of_the_mean_size": 25.5, "mean_absolute_difference_in_changes_between_members_as_percent_of_their_mean_size": 11.1}, "RPBE against r²SCAN+rVV10": {"on_each_member's_sign": {"agree": 1, "disagree": 1, "too_close_to_tell": 1}, "on_each_pair's_order": {"agree": 2, "disagree": 1}, "mean_difference": 0.24, "mean_absolute_difference_as_percent_of_the_mean_size": 141.2, "mean_absolute_difference_in_changes_between_members_as_percent_of_their_mean_size": 68.9}}}, {"quantity": "the energy of the whole removal from this site by that reagent, in eV", "methods_and_checks": ["A model of a step in thermal atomic layer etching. Materials and reagents are varied systematically, so this pair needn't be a known or workable etch. Each value is the energy of its equation's right side less the left, so a large positive one is a very unfavourable step. What isn't in square brackets is a gas. Each gas is the one written molecule, though some would condense or form dimers, as those of Al and Ga do strongly. Plane-wave PAW DFT, with no zero-point terms. Learned potentials proposed the structures, r²SCAN+rVV10 converged them, and any other method is a single point on those. RPBE has no dispersion term, so can put a state that dispersion binds, as it does a large adsorbed molecule, far too high. This sort missed our check against the temperatures at which chlorosilanes and TiCl₄ begin to etch fluoride powders, which tests only an order. Over 17 cases, the energy of an atom's whole removal from one flat face in r²SCAN+rVV10 put 28 of 38 like pairs (74%) in the measured order, where the mark was 75% and chance gives 50%. Those cases rest on seven slabs, and no other ligand or sort of surface was tested. With two or more ligands on the atom, one search alone can miss a far lower form. "], "members": [{"member": "amorphous Al₂O₃ with 7.2 F per nm²", "note": "[surface] + 3 Si(CH₃)₃(OCH₃) → [vacancy] + Al(OCH₃)₃ + 3 SiF(CH₃)₃. The whole face can rebuild to a lower form. Its own record lists a doubt.", "r²SCAN+rVV10": 3.24, "HSE06-D3(BJ)": 3.16, "rev-vdW-DF2": 2.74, "RPBE": 1.57, "ωB97M-V": 3.11}, {"member": "fluorinated α-Al₂O₃(0001), with 10.2 F per nm²", "note": "[surface] + 3 Si(CH₃)₃(OCH₃) → [vacancy] + Al(OCH₃)₃ + 3 SiF(CH₃)₃. It starts from a rebuilt surface, 0.97 eV below the prepared one in r²SCAN+rVV10, in which the Al atom has moved 5.5 Å and has 3 F and 3 O as neighbours. Its own record lists a doubt.", "r²SCAN+rVV10": 4.37, "HSE06-D3(BJ)": 4.23, "rev-vdW-DF2": 3.86, "RPBE": 2.68, "ωB97M-V": 4.25}, {"member": "fluorinated α-Al₂O₃(0001), with 15.3 F per nm²", "note": "[surface] + 3 Si(CH₃)₃(OCH₃) → [vacancy] + Al(OCH₃)₃ + 3 SiF(CH₃)₃. Its own record lists a doubt.", "r²SCAN+rVV10": 4.78, "HSE06-D3(BJ)": 4.55, "rev-vdW-DF2": 3.98, "RPBE": 2.27, "ωB97M-V": 4.62}], "agreement": {"margin": 0.03, "all methods but RPBE": {"on_each_member's_sign": {"agree": 3, "disagree": 0}, "on_each_pair's_order": {"agree": 3, "disagree": 0}}, "all methods": {"on_each_member's_sign": {"agree": 3, "disagree": 0}, "on_each_pair's_order": {"agree": 2, "disagree": 1}}, "HSE06-D3(BJ) against r²SCAN+rVV10": {"on_each_member's_sign": {"agree": 3, "disagree": 0}, "on_each_pair's_order": {"agree": 3, "disagree": 0}, "mean_difference": -0.15, "mean_absolute_difference_as_percent_of_the_mean_size": 3.6, "mean_absolute_difference_in_changes_between_members_as_percent_of_their_mean_size": 9.7}, "rev-vdW-DF2 against r²SCAN+rVV10": {"on_each_member's_sign": {"agree": 3, "disagree": 0}, "on_each_pair's_order": {"agree": 3, "disagree": 0}, "mean_difference": -0.603, "mean_absolute_difference_as_percent_of_the_mean_size": 14.6, "mean_absolute_difference_in_changes_between_members_as_percent_of_their_mean_size": 19.5}, "ωB97M-V against r²SCAN+rVV10": {"on_each_member's_sign": {"agree": 3, "disagree": 0}, "on_each_pair's_order": {"agree": 3, "disagree": 0}, "mean_difference": -0.137, "mean_absolute_difference_as_percent_of_the_mean_size": 3.3, "mean_absolute_difference_in_changes_between_members_as_percent_of_their_mean_size": 2.6}, "RPBE against r²SCAN+rVV10": {"on_each_member's_sign": {"agree": 3, "disagree": 0}, "on_each_pair's_order": {"agree": 2, "disagree": 1}, "mean_difference": -1.96, "mean_absolute_difference_as_percent_of_the_mean_size": 47.4, "mean_absolute_difference_in_changes_between_members_as_percent_of_their_mean_size": 54.5}}}]}